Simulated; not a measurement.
{"material": "amorphous As₄₈Se₅₂", "family": "infrared chalcogenide glasses", "design": {"base": "Se", "second": "As", "second_percent": 48, "third": null, "third_percent": 0, "fourth": null, "fourth_percent": 0}, "nominal_atomic_percent": {"As": 48.0, "Se": 52.0}, "method": "One cell of this glass, which learned potentials quenched from the melt and DFT then relaxed. One cell's values scatter about the glass's. The melts were cooled under a load, which was chosen to bring six trial glasses near their measured densities. So fast a quench leaves more disorder than a real glass has, and the composition may really crystallise or unmix. VASP then calculated the cells in r²SCAN+rVV10 at one k-point, without spin. A cell counts as relaxed if no force is over 0.15 eV/Å. A learned potential proposes how the ions follow a strain or a field, and directions in which it slides are pinned. That can leave one cell's modulus a fifth too high. The moduli are Voigt's averages, an upper bound. Neighbours are counted within 0.4 Å of the sum of their covalent radii but not across four-membered rings, and their means are over the atoms. The mean bond length averages each kind of bond's median. The formation energy is from the elements' crystals and molecules, whose runs had their own cutoff and k-meshes, with no correction. The electrons' responses are plain r²SCAN's. The spectrum is of independent electrons on a finer mesh, with the empty bands raised by HSE06's shift. Tauc's line is fitted where α is 100,000 to 400,000 per cm. The index is at 1550 nm, from that spectrum alone. The index leaves out the defects' absorption, below the Tauc gap or under 0.25 eV in r²SCAN. A nearly gapless cell's index can be a fifth from the others'.", "check_against_measurements": {"summary": "Against measurements on chalcogenide films and glasses, this method's mean error, and its root-mean-square error in a change, were: density 3% low and 4% (32 cases, and 1 with no value); Young's modulus 14% low and 20% (32 cases); index 7% high and 11% (18 cases); dielectric constant κ 4% high and 24% (8 cases, and 2 with no value); Tauc gap 22% low and 29% (27 cases). Over amorphous materials of all sorts, they were 1% high and 2% for 50 bond lengths, and 1% high and 13% for 53 coordination numbers. Between like materials the Tauc gap did no better than predicting no change. There were too few cases to judge dielectric constant κ. No formation energy or thermal conductivity was compared.", "properties": {"density": {"bar": "met", "least_change_taken_as_resolved": "10%"}, "Young's modulus": {"bar": "missed, with an error in a change of 20%, against a bar of 13% and 44% for predicting no change", "least_change_taken_as_resolved": "22%"}, "refractive index": {"bar": "missed, with an error in a change of 11%, against a bar of 3.5% and 22% for predicting no change", "least_change_taken_as_resolved": "13%"}, "mean bond length": {"bar": "missed, with an error in a change of 2.7% among films, against a bar of 2% and 22% for predicting no change", "least_change_taken_as_resolved": "4%"}, "mean coordination number": {"bar": "missed, with an error in a change of 13% (15% among films), against a bar of 10% and 69% for predicting no change", "least_change_taken_as_resolved": "17%"}}, "failed": {"Tauc gap, between like materials": "an error in a change of 29%, against a bar of 9% and 24% for predicting no change"}}, "atoms_in_the_cell": {"As": 48, "Se": 52}, "density_g_per_cm3": 4.488, "youngs_modulus_gpa": 13.909, "mean_coordination": 2.5, "mean_bond_length_angstrom": 2.44, "formation_energy_ev_per_atom": -0.019, "bulk_modulus_gpa": 13.77, "shear_modulus_gpa": 5.223, "failures": [], "structure_from_the_learned_potential": {"cubic_cell_side_angstrom": 14.197, "positions_angstrom": {"As": [[13.277, 12.832, 4.005], [14.004, 9.13, 3.446], [4.295, 12.375, 5.281], [11.439, 4.923, 3.949], [6.838, 3.34, 1.201], [10.775, 8.577, 5.13], [2.425, 1.445, 5.099], [11.726, 5.636, 8.651], [1.106, 3.567, 5.095], [9.151, 7.734, 10.326], [7.704, 12.65, 6.224], [0.952, 5.977, 12.109], [5.176, 12.565, 13.68], [0.32, 10.855, 11.109], [9.113, 4.28, 0.887], [4.517, 2.384, 9.238], [10.167, 2.144, 8.085], [13.533, 0.185, 10.108], [5.589, 10.829, 3.818], [5.542, 1.608, 12.601], [12.169, 1.785, 5.398], [12.013, 2.845, 13.356], [4.428, 4.891, 6.613], [4.026, 2.606, 3.526], [3.651, 7.904, 2.332], [8.172, 13.65, 0.873], [12.302, 9.968, 11.827], [12.618, 9.241, 6.769], [3.122, 9.288, 9.753], [7.58, 10.364, 9.17], [11.234, 0.229, 11.052], [11.304, 7.291, 3.045], [1.54, 0.372, 3.054], [8.606, 10.427, 12.574], [6.352, 10.307, 11.379], [9.554, 12.548, 3.72], [13.397, 5.64, 0.802], [12.15, 10.034, 0.892], [11.315, 10.955, 4.405], [4.948, 6.202, 8.679], [4.447, 7.226, 12.976], [3.187, 9.904, 0.915], [7.913, 6.004, 3.729], [4.446, 12.783, 9.662], [8.244, 4.882, 8.12], [9.264, 3.975, 3.325], [2.458, 13.896, 11.857], [1.181, 5.816, 8.612]], "Se": [[11.196, 11.257, 6.767], [2.776, 12.521, 3.393], [3.73, 8.063, 7.762], [10.157, 14.112, 8.938], [11.791, 5.22, 13.195], [2.232, 3.89, 7.356], [6.125, 13.977, 5.023], [8.821, 11.415, 1.756], [5.668, 2.926, 7.121], [9.794, 1.385, 5.837], [9.556, 11.008, 10.411], [0.073, 10.87, 1.775], [9.081, 7.519, 2.228], [8.072, 13.314, 12.764], [1.116, 4.528, 14.021], [6.462, 1.567, 10.347], [6.933, 6.785, 7.431], [13.471, 12.071, 9.336], [8.85, 5.342, 10.421], [5.502, 10.247, 0.342], [2.735, 12.822, 13.98], [1.345, 7.399, 2.828], [3.184, 2.01, 12.128], [13.529, 6.165, 7.1], [0.138, 0.044, 12.379], [5.891, 7.976, 11.141], [9.323, 8.019, 12.655], [12.958, 3.857, 2.343], [10.115, 5.782, 6.84], [2.957, 1.679, 1.583], [13.387, 14.044, 6.083], [2.671, 4.621, 3.656], [11.229, 2.633, 11.079], [10.001, 2.147, 0.32], [11.772, 11.734, 13.436], [11.453, 13.959, 2.896], [4.185, 8.961, 4.427], [5.806, 13.731, 1.46], [6.783, 12.638, 8.624], [6.076, 5.375, 2.29], [2.526, 8.66, 13.147], [7.302, 10.403, 5.493], [12.496, 2.666, 7.652], [0.238, 4.422, 10.332], [6.134, 3.881, 13.158], [11.478, 7.886, 9.547], [3.271, 5.705, 11.469], [0.425, 10.077, 5.56], [3.47, 0.351, 8.39], [3.0, 11.339, 8.447], [13.127, 8.471, 13.534], [0.71, 8.904, 9.694]]}}, "structure_relaxed_by_dft": {"cubic_cell_side_angstrom": 14.178, "positions_angstrom": {"As": [[13.481, 12.916, 3.923], [13.947, 8.996, 3.525], [4.398, 12.249, 5.482], [11.518, 5.503, 4.035], [6.876, 3.423, 1.398], [10.608, 9.001, 4.798], [2.563, 1.19, 5.263], [11.688, 5.565, 8.557], [1.107, 3.234, 5.247], [9.155, 7.515, 10.026], [8.084, 12.285, 5.698], [0.886, 5.902, 12.14], [5.173, 12.45, 13.652], [0.267, 10.945, 11.083], [9.188, 4.313, 1.172], [4.661, 2.405, 9.411], [10.072, 2.049, 7.849], [13.699, 0.443, 10.0], [5.556, 10.64, 3.882], [5.765, 1.625, 12.706], [12.175, 1.746, 5.096], [11.871, 2.835, 13.349], [4.299, 4.802, 6.661], [4.19, 2.535, 3.834], [3.563, 7.726, 2.226], [8.291, 13.373, 0.689], [12.123, 10.411, 11.801], [12.355, 9.248, 6.654], [2.968, 9.259, 9.787], [7.273, 10.273, 9.097], [11.363, 0.286, 10.964], [11.226, 7.698, 2.736], [1.807, 0.159, 3.131], [8.577, 10.077, 12.435], [6.264, 10.294, 11.393], [9.376, 12.757, 3.589], [13.356, 5.754, 0.766], [12.018, 10.254, 0.947], [11.267, 11.377, 4.405], [4.903, 6.255, 8.565], [4.284, 7.281, 12.921], [3.162, 9.857, 0.962], [7.93, 6.422, 3.65], [4.638, 12.778, 9.845], [8.273, 4.976, 7.538], [9.345, 4.383, 3.657], [2.562, 13.898, 11.947], [1.128, 5.708, 8.687]], "Se": [[11.152, 11.375, 6.799], [2.962, 12.239, 3.508], [3.508, 8.048, 7.731], [10.192, 14.053, 8.943], [11.66, 5.212, 13.245], [2.194, 3.698, 7.536], [6.243, 13.698, 4.906], [8.713, 11.225, 1.886], [5.741, 2.986, 7.272], [9.88, 1.117, 5.607], [9.422, 10.643, 10.224], [0.11, 10.654, 1.805], [9.008, 7.622, 1.837], [8.039, 12.943, 12.588], [1.019, 4.454, 14.055], [6.632, 1.539, 10.426], [6.697, 6.785, 7.025], [13.422, 12.278, 9.356], [8.575, 5.107, 9.915], [5.47, 10.096, 0.368], [2.739, 12.825, 14.112], [1.322, 7.279, 3.005], [3.385, 1.998, 12.299], [13.56, 6.134, 7.1], [0.266, 0.336, 12.29], [5.669, 8.013, 11.034], [8.908, 7.607, 12.374], [12.952, 4.196, 2.525], [10.14, 6.421, 6.846], [3.352, 1.492, 1.841], [13.53, 14.162, 6.025], [2.586, 4.374, 3.805], [10.737, 2.601, 11.226], [10.079, 2.159, 0.709], [12.025, 12.096, 13.573], [12.144, 0.247, 2.771], [4.582, 8.449, 4.273], [5.956, 13.623, 1.375], [6.567, 12.472, 8.425], [6.046, 5.47, 2.461], [2.34, 8.699, 13.163], [7.322, 10.038, 5.397], [12.311, 2.758, 7.522], [0.038, 4.381, 10.373], [6.331, 3.922, 13.271], [11.6, 7.557, 9.977], [3.192, 5.65, 11.45], [0.3, 9.989, 5.641], [3.653, 0.37, 8.529], [2.906, 11.448, 8.756], [12.477, 8.631, 13.419], [0.522, 9.033, 9.599]]}}, "run_times": ["melt and quench on a learned NEP in LAMMPS, and an anneal on PET-MAD-S 1.6, 6 runs (100 atoms): 719 to 1,004 s each on 4 vCPUs (AMD EPYC, Intel Xeon).", "r²SCAN+rVV10 relaxation in VASP, 6 runs (100 atoms): 403 to 862 s each on 16 vCPUs (AMD EPYC).", "r²SCAN response to a field in VASP, with no result, 2 runs: 80 to 6,891 s each on 16 vCPUs (AMD EPYC).", "r²SCAN+rVV10 elastic constants in VASP, 6 runs (100 atoms): 689 to 998 s each on 16 vCPUs (AMD EPYC, Intel Xeon).", "HSE06 levels in VASP, 4 runs (100 atoms): 135 to 258 s each on 16 vCPUs (AMD EPYC).", "r²SCAN optical spectrum in VASP, 4 runs (100 atoms): 342 to 683 s each on 16 vCPUs (AMD EPYC, Intel Xeon).", "r²SCAN response to a field in VASP, 2 runs (100 atoms): 1,816 to 3,059 s each on 16 vCPUs (AMD EPYC).", "r²SCAN+rVV10 force constants in VASP, 2 runs (100 atoms): 503 to 516 s each on 16 vCPUs (AMD EPYC, Intel Xeon)."]}